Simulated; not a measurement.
{"formula": "Li2TaNbO6", "space_group": "P4mm", "property": "relaxed structure and formation energy", "method": {"name": "r²SCAN", "program": "dft", "known_error": "On oxides and halides in our tests, it missed measured formation enthalpies by 0.07 eV per atom and volumes by 1% on average. Its competing phases and elements may have used one too. Put on one zero, their energies agreed within 0.13 meV per atom in nine of ten, but about one magnetic run in fifty ended in another state."}, "notes": ["A learned potential took the relaxation's first steps, and DFT finished it. No distortion of lower symmetry was looked for, except any that an order of spins or orbitals brings, so the crystal may be unstable against one.", "The values with spin–orbit coupling rest on a further run, with no atom moved. All the others leave it out.", "The hull is built from a list of measured and predicted phases of these elements, in the same method. Most of those were relaxed by a learned potential and then loosely by DFT, which in a few left the potential's cell as it was.", "In our tests the cohesive energies of 22 transition metals missed by 0.4 eV per atom on average, and a compound carries its elements' errors in proportion.", "A label such as O1 counts that element's sites, in the structure's order.", "The formation energy is relative to bcc Li, bcc Ta, bcc Nb and O₂ molecules.", "Our list of phases has no other structure of this formula, so none was compared.", "The gap in r²SCAN is typically 20 to 30% too narrow, by our tests."], "values": {"formation_energy_eV_per_atom": -2.781, "energy_above_hull_meV_per_atom": 91, "cohesive_energy_eV_per_atom": 6.24, "band_gap_eV": 2.55, "gap_is_direct": false, "least_direct_gap_eV": 2.61, "density_g_per_cm3": 5.13, "volume_Å3_per_atom": 12.43, "magnetic_order": "none", "formation_energy_with_spin_orbit_eV_per_atom": -2.779, "band_gap_with_spin_orbit_eV": 2.55, "least_direct_gap_with_spin_orbit_eV": 2.6, "dimensions_of_bonding": 3, "is_polar": true, "nearest_neighbours_Å": {"Nb–O": 1.78, "Ta–O": 1.81, "Li–O": 2.09}, "neighbours": {"Li": "4 O at 2.09 Å [LiO₄, all to one side, with angles of 83 and 138°]", "Ta": "6 O (1 at 1.81, 4 at 1.98 and 1 at 2.26 Å) [TaO₆ octahedron, uneven bonds, angles 81 to 99°]", "Nb": "6 O (1 at 1.78, 4 at 1.98 and 1 at 2.29 Å) [NbO₆ octahedron, uneven bonds, angles 80 to 100°]", "O1": "2 Ta at 1.81 and 2.26 Å (180° apart)", "O2": "2 Nb at 1.78 and 2.29 Å (180° apart)", "O3": "1 Ta at 1.98 Å, 1 Nb at 1.98 Å and 2 Li at 2.09 Å"}, "shortest_distances_of_other_pairs_Å": {"Li–Ta": 2.97, "Li–Nb": 2.97, "Li–Li": 3.91, "Ta–Nb": 3.91}, "lowest_mixture_of_other_formulas": [{"formula": "LiNbO3", "space_group": "R3c", "share_of_atoms": 0.5, "formation_energy_eV_per_atom": -2.797, "structure_is_from": "the Materials Project"}, {"formula": "LiTaO3", "space_group": "R3c", "share_of_atoms": 0.5, "formation_energy_eV_per_atom": -2.946, "structure_is_from": "the Materials Project"}], "energy_above_that_mixture_meV_per_atom": 91}, "structure": {"cell": {"a": 5.526, "c": 4.07}, "sites": [["Li", "2c", 0.5, 0, 0], ["Ta", "1a", 0, 0, 0.2643], ["Nb", "1b", 0.5, 0.5, 0.2705], ["O", "1a", 0, 0, 0.7101], ["O", "1b", 0.5, 0.5, 0.7084], ["O", "4d", 0.25, 0.25, 0.1854]], "relaxed_in": "r²SCAN", "before_relaxation": {"source": "a calculated one from the Alexandria database", "space_group": "P4mm", "cell": {"a": 5.597, "c": 4.126}, "sites": [["Li", "2c", 0.5, 0, 0], ["Ta", "1a", 0, 0, 0.2569], ["Nb", "1b", 0.5, 0.5, 0.2633], ["O", "1a", 0, 0, 0.7006], ["O", "1b", 0.5, 0.5, 0.7017], ["O", "4d", 0.2492, 0.2492, 0.1794]]}}, "notes_on_the_results": {"notes": ["Through its 4 O, Li shares edges with 2 Ta and 2 Nb, and corners with 4 Li (Li–O–Li 138°). Through its 6 O, Ta shares edges with 4 Li, and corners with 2 Ta (Ta–O–Ta 180°) and 4 Nb. Through its 6 O, Nb shares edges with 4 Li, and corners with 4 Ta and 2 Nb (Nb–O–Nb 180°).", "No moments survive from a start with parallel spins.", "The band gap is indirect, from A to Γ. The least direct gap lies at Z."]}, "run_times": {"relaxation_and_ground_state": ["The learned potential PET-MAD, first guess at the structure, which DFT may not use (10 atoms): 11 s on 4 vCPUs (AMD EPYC).", "r²SCAN single point, 3 runs (10 atoms): from 3 s (48 k-points) to 6 s (300 k-points) on 4 vCPUs (AMD EPYC), summing to 14 s.", "r²SCAN relaxation (10 atoms, 72 k-points, 5 steps): 6 s on 4 vCPUs (AMD EPYC).", "r²SCAN single point with band energies, 2 runs (10 atoms, 72 k-points): 4 s (bands at 23 k-points) and 6 s (bands at 59 k-points) on 4 vCPUs (AMD EPYC).", "r²SCAN+SOC single point with band energies (10 atoms, 48 k-points, bands at 10 k-points): 7 s on 4 vCPUs (AMD EPYC).", "Together these used 3.2 vCPU-minutes."]}}